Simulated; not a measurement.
{"formula": "BaTiSiO5", "space_group": "C2/c", "property": "Bader charges", "method": {"name": "r²SCAN, with Bader's analysis of the density", "program": "our DFT code", "known_error": "In our tests on over 100 crystals, our DFT code's and VASP's mean charges of an element differed by 0.01 e in the median, and by about 0.3 e at most, in perchlorates, where our DFT code's match a calculation with all the electrons."}, "notes": ["Sites are numbered by element in the order of the structure's list, and are given only where an element's atoms differ by 0.05 e or more.", "A Bader charge is not an oxidation state: in a salt it's usually smaller, and in an alloy it also counts how the atoms share the space.", "Our own script averages the atoms' charges, and gives any maximum of the density on a bond between two like atoms of a non-metal or metalloid to those atoms.", "The remaining notes are on the crystal's structure and ground state.", "The gap in r²SCAN is typically 20 to 30% too narrow, by our tests."], "structure": {"cell": {"a": 6.875, "b": 9.165, "c": 7.211, "beta": 113.52}, "sites": [["Ba", "4e", 0, 0.3342, 0.25], ["Ti", "4a", 0, 0, 0], ["Si", "4e", 0, 0.692, 0.25], ["O", "4e", 0, 0.0535, 0.25], ["O", "8f", 0.0837, 0.2029, 0.6112], ["O", "8f", 0.1923, 0.4154, 0.8966]], "relaxed_in": "r²SCAN", "starting_structure": "a calculated one from the Alexandria database"}, "values": {"mean_charges_e": {"Ba": 1.62, "Ti": 2.38, "Si": 3.3, "O": -1.46}, "charges_of_unlike_sites_e": {"O1": -1.18, "O2": -1.52, "O3": -1.54}, "mean_basin_volumes_Å3": {"Ba": 22.2, "Ti": 7.1, "Si": 2.9, "O": 14.4}}, "ground_state": {"method": "r²SCAN", "program": "our DFT code", "energy_above_hull_meV_per_atom": 70, "magnetic_order": "none"}, "run_times": {"this_property": ["Our DFT code, r²SCAN single point with Bader charges (16 atoms, 192 k-points): 10 s on 16 vCPUs (AMD EPYC)."]}}